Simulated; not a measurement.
{"formula": "TeSe2", "space_group": "R-3m", "property": "shifts of the vibrations at Γ with pressure", "method": {"name": "harmonic modes at Γ, from force constants by displacements in r²SCAN+rVV10, in cells with 1% less and more volume, with the shape and atoms relaxed", "program": "The DFT code, with our own scripts for the modes and their slopes", "known_error": "In our tests on 14 insulators without moments, half of 62 measured slopes, all under 10 cm⁻¹ per GPa, were met within 0.4, and nine in ten within 1.1."}, "notes": ["A Grüneisen parameter is −d ln ν/d ln V, and a slope is that times the frequency over the bulk modulus, both at zero pressure and 0 K.", "In our tests, two codes' Grüneisen parameters differed by up to 0.15 for lines above 170 cm⁻¹, and mostly by up to 0.4 for those from 90 to 150, and none under 90 was compared. For a line near 90 cm⁻¹ that pressure softens fast, they were −5.9 and −4.4.", "Polar modes are taken at their transverse frequencies.", "Wavevectors q are in the reciprocal axes of the conventional cell.", "The values leave out spin–orbit coupling.", "The remaining notes are on the crystal's structure and ground state.", "The ground state's two gaps alone don't show whether spin–orbit coupling has inverted the bands.", "With spin–orbit coupling a gap in r²SCAN+rVV10 is usually too narrow, unless the bands are inverted, so it needn't be nearer the real one than the gap without."], "caution": "Some of these results are doubtful; see the notes after them.", "values": {"highest_mode_slope_cm-1_per_GPa": 3.4, "highest_mode_gruneisen_parameter": 0.4, "least_gruneisen_parameter_of_modes_from_50_cm-1": 0.2, "modes": [{"frequency_cm-1": 72, "symmetry": "Eu", "allowed_in": "infrared", "gruneisen_parameter": 1.6, "slope_cm-1_per_GPa": 4.3, "kinetic_energy_and_motion": "Te 55%, Se 45%; stretches Te–Se"}, {"frequency_cm-1": 138, "symmetry": "Eg", "allowed_in": "Raman", "gruneisen_parameter": 0.2, "slope_cm-1_per_GPa": 1.1, "kinetic_energy_and_motion": "Se 100%"}, {"frequency_cm-1": 164, "symmetry": "A1g", "allowed_in": "Raman", "gruneisen_parameter": 0.4, "slope_cm-1_per_GPa": 2.8, "kinetic_energy_and_motion": "Se 100%"}, {"frequency_cm-1": 222, "symmetry": "A2u", "allowed_in": "infrared", "gruneisen_parameter": 0.4, "slope_cm-1_per_GPa": 3.4, "kinetic_energy_and_motion": "Te 55%, Se 45%; stretches Te–Se"}], "bulk_modulus_GPa": 26, "percent_change_of_axes_for_1_percent_of_volume": {"a": 0.16, "c": 0.69}}, "structure": {"cell": {"a": 3.937, "c": 18.792}, "sites": [["Te", "3a", 0, 0, 0], ["Se", "6c", 0, 0, 0.2448]], "relaxed_in": "r²SCAN+rVV10", "starting_structure": "a calculated one from the Alexandria database"}, "ground_state": {"method": "r²SCAN+rVV10", "program": "dft", "energy_above_hull_meV_per_atom": 19, "magnetic_order": "none"}, "notes_on_the_results": {"notes": ["Its harmonic spectrum, by frozen waves, has a mode of 33i cm⁻¹ at q = (1/3, 1/3, 0), so the crystal may distort at 0 K, and all of this is for the undistorted structure.", "The remaining notes are on the crystal's structure and ground state.", "The crystal lies 19 meV per atom above another structure of this formula, one from the Materials Project in space group C2, whose strongest bonds, judged by their lengths, form chains.", "In r²SCAN+rVV10, a gap as narrow as this crystal's is often half the real one, or less."]}, "run_times": {"this_property": ["r²SCAN+rVV10 relaxation in a fixed cell, 5 runs (3 atoms, 500 k-points): from 8 s (1 step) to 12 s (3 steps) on 4 vCPUs (AMD EPYC), summing to 49 s.", "r²SCAN+rVV10 finite-difference Γ-point phonons with their ground state, 3 runs (3 atoms, 500 k-points): 11 to 15 s each on 16 vCPUs (AMD EPYC), summing to 39 s.", "Together these used 14 vCPU-minutes."]}}